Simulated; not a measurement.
{"formula": "Na2CaPbF6", "space_group": "R3", "property": "refractive index and optical absorption", "method": {"name": "r²SCAN by independent particles, moved to HSE06's gap, without excitons, local fields, phonons or spin–orbit coupling", "program": "dft", "known_error": "In our tests on 54 crystals with direct gaps over 1.2 eV, it missed the refractive index measured below the gap by 3% on average, while Abbe numbers were about a quarter too high, and absorption near the edge was often only half the measured."}, "notes": ["If p, d or f levels of Pb form a band edge, spin–orbit coupling mixes them, which can shrink the spread between polarisations.", "The onsets share the error of HSE06's gap. In our tests on ten halides of Tl or Pb, HSE06 without spin–orbit coupling missed the measured gap by 0.3 eV on average, either way.", "In our tests on five halides of Tl or Pb, HSE06's gap with the coupling was 0.4 to 1.0 eV narrower than the measured one.", "Coordinates of k are in the reciprocal axes of the conventional cell.", "The remaining notes are on the crystal's structure and ground state.", "Without spin–orbit coupling, the gap in r²SCAN of a halide of Tl or Pb is typically about 10% too narrow.", "With spin–orbit coupling a gap in r²SCAN is usually too narrow, so it needn't be nearer the real one than the gap without."], "caution": "Some of these results are doubtful; see the notes after them.", "structure": {"cell": {"a": 5.915, "c": 15.099}, "sites": [["Na", "3a", 0, 0, 0], ["Na", "3a", 0, 0, 0.4962], ["Ca", "3a", 0, 0, 0.7088], ["Pb", "3a", 0, 0, 0.2182], ["F", "9b", 0.0367, 0.2955, 0.6048], ["F", "9b", 0.0386, 0.6708, 0.7705]], "relaxed_in": "r²SCAN", "starting_structure": "a calculated one from the Alexandria database"}, "values": {"refractive_index_at_long_wavelengths": 1.53, "electronic_permittivity": 2.35, "refractive_index_at_589_nm": 1.55, "birefringence_at_long_wavelengths": 0.004, "birefringence_at_589_nm": 0.004, "abbe_number": 45, "onset_of_direct_absorption_at_1_per_μm_eV": 6.18, "onset_above_band_gap_eV": 0.01, "onset_of_direct_absorption_at_10_per_μm_eV": 6.58, "direct_absorption_at_589_nm_per_μm": 0, "efficiency_of_an_ideal_solar_cell_0.5_μm_thick_by_direct_absorption_percent": 0.0}, "ground_state": {"method": "r²SCAN", "program": "dft", "energy_above_hull_meV_per_atom": 51, "magnetic_order": "none"}, "notes_on_the_results": {"notes": ["Every transition is moved up by 0.92 eV, which makes the least direct gap 6.18 eV, as in HSE06. That is also its band gap, to within 0.02 eV.", "The transition across r²SCAN's least direct gap, at the zone-boundary point k = (0, 0, 1.5), is allowed: its Kane energy 2|p|²/m is 1.91 eV, as a mean over polarisations (0.00 across c and 5.7 along c).", "Some polarisation reaches 1 per μm at 6.18 eV, and at 6.60 eV all of them do, a spread of 0.42 eV. By axis, it is first reached at 6.60 eV across c and 6.18 eV along c.", "Up to 13 eV, the mean ε₂, smoothed by 0.1 eV, has 5 peaks, of which the lowest in energy and the most prominent are 2.7 at 6.9 eV, 2.1 at 7.5 eV, 2.7 at 9.7 eV and 1.3 at 11.4 eV.", "Spin–orbit coupling, which is left out, narrows the least direct gap by 0.38 eV, and may move the onsets by as much."]}, "run_times": {"this_property": ["HSE06 single point with band energies (10 atoms, 50 k-points, bands at 4 k-points): 23 s on 16 vCPUs (Intel Xeon).", "r²SCAN single point with independent-particle optics (10 atoms, 5×5×5 k-mesh, 80 bands, k·p interpolation between the k-points): 39 s on 4 vCPUs (Intel Xeon).", "r²SCAN single point with independent-particle optics (10 atoms, 5×5×5 k-mesh, 1 k-point for the optics, 26 empty bands): 19 s on 4 vCPUs (Intel Xeon).", "Together these used 10 vCPU-minutes."]}}